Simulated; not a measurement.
{"formula": "BiInGa2S6", "space_group": "C2/c", "property": "orbital make-up of the electronic states", "method": {"name": "r²SCAN, with Löwdin's projections of the states", "program": "our DFT code", "known_error": "In our tests on 61 crystals, our DFT code and VASP agreed within 0.05 eV on a centre and 1 point on a share nine times in ten, but another choice of orbitals often changes a share by 10 to 60% of itself, and typically moves a centre by 0.1 eV, or by 0.3 for an early metal's d and 0.7 for a metal's p."}, "notes": ["Our DFT code projects the states on free atoms' orbitals, made orthogonal by Löwdin's method, and our own script averages over energy, so counts and shares are approximate.", "A shell's centre is the mean energy of the middle 80% of its filled states, over all its element's atoms, and its marks are the means around their 10% and 90% points. Its count includes its share of the bonds, so a formally empty shell has one too.", "Energies are from the valence-band top, and states are counted down to −17 eV. A shell may have gaps between its marks, so its centre is a mean and needn't be a level. Weight in a distant band can pull a mark far out, and the centre too.", "The shares of the highest filled and the lowest empty state are means over any states that are degenerate with them. Those within 0.3 eV can differ, since a flatter band nearby can outweigh that state.", "The rest of the states lies in shells that aren't named, such as most elements' outer s, or in no orbital, as between the atoms.", "These states are calculated without spin–orbit coupling, which would split Bi 6p and In 5p."], "caution": "The crystal's structure or ground state is in some doubt; see the notes after the results.", "structure": {"cell": {"a": 12.255, "b": 11.786, "c": 6.571, "beta": 101.11}, "sites": [["Bi", "4e", 0, 0.1015, 0.25], ["In", "4e", 0, 0.7144, 0.25], ["Ga", "8f", 0.188, 0.4134, 0.2956], ["S", "8f", 0.1214, 0.101, 0.6548], ["S", "8f", 0.1275, 0.2582, 0.1032], ["S", "8f", 0.1397, 0.4225, 0.6164]], "relaxed_in": "r²SCAN", "starting_structure": "a calculated one from the Alexandria database"}, "values": {"filled_shells": {"Bi 6s": {"electrons_per_atom": 2.0, "centre_eV": -9.79, "lower_mark_eV": -13.5, "upper_mark_eV": -2.1}, "Bi 6p": {"electrons_per_atom": 2.1, "centre_eV": null, "lower_mark_eV": null, "upper_mark_eV": -2.0}, "In 5s": {"electrons_per_atom": 0.9, "centre_eV": -6.35, "lower_mark_eV": -12.8, "upper_mark_eV": -3.5}, "In 5p": {"electrons_per_atom": 1.5, "centre_eV": null, "lower_mark_eV": null, "upper_mark_eV": -2.1}, "Ga 4s": {"electrons_per_atom": 0.9, "centre_eV": -7.93, "lower_mark_eV": -13.4, "upper_mark_eV": -4.5}, "Ga 4p": {"electrons_per_atom": 1.7, "centre_eV": null, "lower_mark_eV": null, "upper_mark_eV": -2.0}, "S 3p": {"electrons_per_atom": 4.6, "centre_eV": -2.46, "lower_mark_eV": -5.5, "upper_mark_eV": -0.7}}, "shares_within_0.3_eV_of_the_valence_band_top_percent": {"S 3p": 86, "Bi 6s": 9, "Ga 4p": 1, "Bi 6p": 1, "the rest": 2}, "shares_within_0.3_eV_of_the_conduction_band_bottom_percent": {"In 5s": 30, "S 3p": 28, "Ga 4p": 11, "Ga 4s": 8, "Bi 6p": 6, "In 5p": 1, "the rest": 16}, "shares_of_the_highest_filled_state_percent": {"S 3p": 84, "Bi 6s": 12, "Ga 4p": 1, "Bi 6p": 1, "the rest": 2}, "shares_of_the_lowest_empty_state_percent": {"S 3p": 34, "In 5s": 25, "Ga 4s": 17, "Ga 4p": 5, "Bi 6s": 2, "Bi 6p": 2, "the rest": 15}}, "ground_state": {"method": "r²SCAN", "program": "our DFT code", "energy_above_hull_meV_per_atom": 46, "magnetic_order": "none"}, "notes_on_the_results": {"notes": ["Part of Bi 6p lies far down, among the s bands, which pull its lower mark down to −11.5 eV, and can pull its centre too, which comes out at −4.21 eV, so neither is given as a value.", "Part of In 5p lies far down, among the s bands, which pull its lower mark down to −13.2 eV, and can pull its centre too, which comes out at −6.30 eV, so neither is given as a value.", "Part of Ga 4p lies far down, among the s bands, which pull its lower mark down to −12.9 eV, and can pull its centre too, which comes out at −6.21 eV, so neither is given as a value.", "The remaining notes are on the crystal's structure and ground state.", "Spin–orbit coupling narrows the gap in r²SCAN little, if at all. In our tests on such compounds of Pb, Bi or Po, that gap was typically 20 to 30% narrower than HSE06's, which may itself be too wide."]}, "run_times": {"this_property": ["Our DFT code, r²SCAN single point with density of states (20 atoms, 36 k-points, 441-point k-mesh for the density of states): 76 s on 16 vCPUs (AMD EPYC)."]}}